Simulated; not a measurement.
{"formula": "ZnNiO2", "space_group": "R-3m", "property": "Bader charges", "method": {"name": "r²SCAN+U (U = 2.4 eV on Ni), with Bader's analysis of the density", "program": "our DFT code", "known_error": "In our tests on over 100 crystals, our DFT code's and VASP's mean charges of an element differed by 0.01 e in the median, and by about 0.3 e at most, in perchlorates, where our DFT code's match a calculation with all the electrons."}, "notes": ["A Bader charge is not an oxidation state: in a salt it's usually smaller, and in an alloy it also counts how the atoms share the space.", "Our own script averages the atoms' charges, and gives any maximum of the density on a bond between two like atoms of a non-metal or metalloid to those atoms.", "The remaining notes are on the crystal's structure and ground state.", "In our tests on oxides of divalent Mn or Ni, the gap in r²SCAN with a U was mostly too narrow, by up to 1.8 eV.", "r²SCAN+U can choose the wrong magnetic order, or give one to a crystal that really has none."], "structure": {"cell": {"a": 2.991, "c": 14.633}, "sites": [["Zn", "3a", 0, 0, 0], ["Ni", "3b", 0, 0, 0.5], ["O", "6c", 0, 0, 0.2488]], "relaxed_in": "r²SCAN+U (U = 2.4 eV on Ni)", "starting_structure": "a calculated one from the Alexandria database"}, "values": {"mean_charges_e": {"Zn": 1.35, "Ni": 1.29, "O": -1.32}, "mean_basin_volumes_Å3": {"Zn": 8.3, "Ni": 8.5, "O": 10.5}}, "ground_state": {"method": "r²SCAN+U", "program": "our DFT code", "energy_above_hull_meV_per_atom": 61, "magnetic_order": "antiferromagnetic"}, "run_times": {"this_property": ["Our DFT code, r²SCAN+U single point with Bader charges (8 atoms, 675 k-points, spin-polarised): 32 s on 4 vCPUs (Intel Xeon)."]}}